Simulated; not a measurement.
{"material": "amorphous Sn₆₈Zr₁₈In₁₄ oxide", "family": "amorphous oxide semiconductors", "design": {"base": "Sn", "second": "Zr", "second_percent": 18, "third": "In", "third_percent": 14, "fourth": null, "fourth_percent": 0}, "nominal_atomic_percent": {"In": 4.78, "O": 65.87, "Sn": 23.21, "Zr": 6.14}, "method": "One cell of this glass, which learned potentials quenched from the melt and DFT then relaxed. One cell's values scatter about the glass's. Springs kept the hot anions from pairing. So fast a quench leaves more disorder than a real glass has, and the composition may really crystallise or unmix. VASP then calculated the cells in r²SCAN+rVV10 at one k-point, without spin. A cell counts as relaxed if no force is over 0.15 eV/Å. A learned potential proposes how the ions follow a strain or a field, and directions in which it slides are pinned. That can leave one cell's modulus a fifth too high. The moduli are Voigt's averages, an upper bound. Neighbours are counted within 1.32 times the cation's usual distance to its three nearest anions, and their means are over the cations. The mean bond length averages each kind of bond's median. The formation energy is from the elements' crystals and molecules, whose runs had their own cutoff and k-meshes, with no correction. The electrons' responses are plain r²SCAN's. ε∞ is from our DFT code, by perturbation theory on a 3×3×3 mesh, with the cells as VASP had relaxed them. The ions' part of κ is VASP's, with Born charges from a finite field at one k-point. The spectrum is VASP's, of independent electrons on a 3×3×3 mesh, with the empty bands raised by HSE06's shift. Tauc's line is fitted where α is 30,000 to 200,000 per cm, and no gap is given where it ends well below the cells' lowest transitions. The index is at 633 nm, from our DFT code's ε∞, with that spectrum's dispersion.", "check_against_measurements": {"summary": "Against measurements on dense films and bulk glasses of oxides and oxynitrides, this method's mean error, and its root-mean-square error in a change, were: density 1% low and 5% (45 cases); Young's modulus 18% low and 21% (29 cases); index 1% high and 3% (34 cases); dielectric constant κ 3% low and 37% (76 cases); Tauc gap 13% low and 23% (31 cases, and 1 with no value). Over amorphous materials of all sorts, they were 1% high and 2% for 50 bond lengths, and 1% high and 13% for 53 coordination numbers. No formation energy or thermal conductivity was compared. Those cases had ε∞ from VASP's finite field at one k-point, so the index and κ with our DFT code's ε∞ haven't been compared with measurements.", "properties": {"density": {"bar": "met", "least_change_taken_as_resolved": "12%"}, "Young's modulus": {"bar": "missed, with an error in a change of 21% (23% among films), against a bar of 11% and 64% for predicting no change", "least_change_taken_as_resolved": "26%"}, "refractive index": {"bar": "missed, with an error in a change of 4.1% among films, against a bar of 3.5% and 19% for predicting no change", "least_change_taken_as_resolved": "7%"}, "dielectric constant κ": {"bar": "missed, with an error in a change of 37% (45% among films), against a bar of 15% and 90% for predicting no change", "least_change_taken_as_resolved": "57%"}, "mean bond length": {"bar": "missed, with an error in a change of 2.7% among films, against a bar of 2% and 22% for predicting no change", "least_change_taken_as_resolved": "4%"}, "mean coordination number": {"bar": "missed, with an error in a change of 13% (15% among films), against a bar of 10% and 69% for predicting no change", "least_change_taken_as_resolved": "17%"}}}, "atoms_in_the_cell": {"In": 4, "O": 64, "Sn": 23, "Zr": 6}, "density_g_per_cm3": 6.442, "youngs_modulus_gpa": 133.736, "mean_coordination": 6.03, "mean_bond_length_angstrom": 2.088, "formation_energy_ev_per_atom": -2.095, "static_dielectric_constant": 17.527, "refractive_index": 2.135, "tauc_gap_ev": 2.853, "bulk_modulus_gpa": 129.239, "shear_modulus_gpa": 50.37, "electronic_dielectric_constant": 4.373, "hse06_gap_between_levels_at_gamma_ev": 2.763, "failures": [], "structure_from_the_learned_potential": {"cubic_cell_side_angstrom": 10.716, "positions_angstrom": {"In": [[8.213, 9.629, 10.157], [4.408, 6.069, 1.531], [6.137, 5.023, 9.17], [0.982, 3.824, 7.198]], "O": [[1.085, 5.439, 5.78], [3.138, 0.988, 7.008], [9.327, 3.905, 5.139], [0.242, 0.565, 7.875], [5.635, 10.508, 2.396], [10.028, 7.337, 5.124], [0.482, 2.331, 5.795], [6.122, 3.881, 6.683], [6.567, 2.027, 0.832], [5.121, 6.64, 8.439], [0.544, 2.852, 9.276], [7.183, 5.453, 0.258], [9.908, 10.556, 5.714], [0.111, 9.384, 3.434], [2.174, 9.847, 9.318], [2.443, 6.366, 2.159], [9.917, 5.427, 0.142], [1.172, 1.219, 1.056], [2.73, 7.029, 7.185], [10.567, 6.785, 2.475], [4.923, 5.253, 4.14], [1.76, 9.325, 6.235], [9.087, 2.91, 0.708], [7.659, 2.603, 3.228], [5.038, 7.112, 5.766], [5.459, 7.513, 2.486], [2.098, 0.874, 4.186], [10.367, 10.327, 10.236], [3.371, 3.826, 6.443], [4.984, 3.168, 9.181], [4.626, 9.908, 4.988], [1.535, 6.726, 10.208], [7.494, 6.123, 7.807], [10.469, 1.456, 3.138], [2.041, 3.803, 0.954], [8.234, 5.389, 2.61], [8.634, 10.442, 1.423], [7.284, 8.377, 5.52], [9.451, 7.974, 10.575], [2.327, 4.725, 8.632], [2.975, 1.56, 9.666], [3.312, 9.384, 2.394], [8.094, 0.176, 4.056], [3.999, 7.76, 0.063], [10.653, 8.029, 8.049], [5.503, 4.219, 1.847], [2.418, 7.457, 4.638], [8.201, 0.841, 9.318], [4.142, 5.192, 10.423], [5.615, 1.013, 7.844], [8.054, 7.923, 3.031], [3.587, 1.914, 2.324], [7.603, 3.465, 9.022], [9.754, 4.486, 7.807], [7.793, 5.765, 5.114], [5.004, 1.915, 4.656], [2.713, 3.964, 3.816], [7.908, 9.296, 8.013], [5.285, 10.57, 10.223], [1.015, 8.972, 1.102], [6.886, 8.35, 0.375], [4.696, 9.063, 7.687], [0.236, 4.215, 2.825], [8.307, 1.899, 6.559]], "Sn": [[1.308, 0.541, 6.064], [8.029, 4.427, 6.692], [7.521, 3.822, 1.547], [8.967, 0.28, 7.504], [1.525, 2.542, 2.731], [9.762, 5.527, 4.01], [10.617, 10.58, 1.764], [0.818, 7.41, 6.433], [3.273, 6.604, 9.176], [5.078, 9.075, 1.051], [3.956, 10.653, 8.672], [3.916, 0.259, 3.524], [6.446, 1.775, 9.559], [7.295, 0.838, 2.344], [1.063, 0.93, 9.711], [4.587, 3.376, 3.364], [0.593, 8.473, 9.877], [3.114, 3.503, 9.985], [4.768, 2.397, 6.638], [3.647, 8.596, 6.006], [0.867, 5.448, 1.242], [1.678, 8.134, 2.804], [9.515, 3.807, 9.719]], "Zr": [[8.948, 9.048, 4.429], [6.455, 6.909, 4.217], [6.532, 7.84, 7.364], [3.232, 5.443, 5.312], [9.253, 1.905, 4.73], [8.357, 6.938, 1.138]]}}, "structure_relaxed_by_dft": {"cubic_cell_side_angstrom": 10.706, "positions_angstrom": {"In": [[8.199, 9.634, 10.158], [4.406, 6.052, 1.515], [6.134, 5.012, 9.151], [0.978, 3.825, 7.182]], "O": [[1.061, 5.43, 5.748], [3.129, 0.993, 7.009], [9.326, 3.903, 5.128], [0.246, 0.564, 7.869], [5.624, 10.495, 2.399], [10.013, 7.329, 5.115], [0.483, 2.328, 5.785], [6.123, 3.881, 6.697], [6.564, 2.02, 0.831], [5.115, 6.629, 8.423], [0.539, 2.836, 9.281], [7.164, 5.464, 0.264], [9.895, 10.547, 5.714], [0.114, 9.386, 3.441], [2.171, 9.822, 9.299], [2.449, 6.358, 2.16], [9.909, 5.418, 0.137], [1.19, 1.21, 1.063], [2.722, 7.011, 7.165], [10.56, 6.789, 2.468], [4.943, 5.236, 4.138], [1.754, 9.31, 6.212], [9.087, 2.904, 0.729], [7.612, 2.616, 3.24], [5.033, 7.105, 5.747], [5.443, 7.5, 2.481], [2.095, 0.871, 4.175], [10.35, 10.326, 10.23], [3.366, 3.836, 6.442], [4.963, 3.149, 9.142], [4.618, 9.902, 4.983], [1.532, 6.718, 10.203], [7.489, 6.125, 7.786], [10.456, 1.469, 3.132], [2.051, 3.796, 0.953], [8.236, 5.382, 2.613], [8.621, 10.436, 1.435], [7.277, 8.37, 5.512], [9.439, 7.97, 10.558], [2.303, 4.718, 8.631], [2.978, 1.545, 9.661], [3.303, 9.373, 2.396], [8.074, 0.19, 4.061], [3.988, 7.761, 0.05], [10.645, 8.017, 8.037], [5.489, 4.202, 1.823], [2.413, 7.44, 4.624], [8.201, 0.855, 9.316], [4.139, 5.183, 10.395], [5.622, 0.996, 7.83], [8.044, 7.92, 3.027], [3.607, 1.912, 2.315], [7.589, 3.452, 9.052], [9.737, 4.47, 7.805], [7.796, 5.759, 5.106], [4.998, 1.908, 4.672], [2.729, 3.947, 3.811], [7.896, 9.299, 8.013], [5.282, 10.558, 10.216], [1.013, 8.966, 1.1], [6.878, 8.351, 0.394], [4.68, 9.049, 7.681], [0.257, 4.224, 2.82], [8.309, 1.917, 6.567]], "Sn": [[1.309, 0.539, 6.056], [8.027, 4.431, 6.675], [7.511, 3.821, 1.545], [8.961, 0.291, 7.505], [1.537, 2.544, 2.722], [9.776, 5.519, 4.008], [10.605, 10.575, 1.771], [0.817, 7.402, 6.418], [3.266, 6.603, 9.156], [5.065, 9.063, 1.056], [3.952, 10.638, 8.663], [3.912, 0.262, 3.518], [6.43, 1.763, 9.554], [7.277, 0.842, 2.35], [1.067, 0.919, 9.707], [4.612, 3.362, 3.365], [0.588, 8.464, 9.867], [3.108, 3.493, 9.97], [4.761, 2.402, 6.654], [3.644, 8.584, 5.991], [0.875, 5.448, 1.23], [1.67, 8.128, 2.8], [9.509, 3.793, 9.72]], "Zr": [[8.931, 9.048, 4.433], [6.457, 6.897, 4.2], [6.526, 7.846, 7.36], [3.229, 5.444, 5.285], [9.242, 1.905, 4.728], [8.35, 6.935, 1.14]]}}, "run_times": ["r²SCAN response to a field in our DFT code, 4 runs (97 to 102 atoms): 28 to 32 s each on one H100."]}